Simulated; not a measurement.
{"formula": "CaGeF6", "space_group": "Fm-3m", "property": "relaxed structure and formation energy", "method": {"name": "r²SCAN", "program": "dft", "known_error": "On oxides and halides in our tests, it missed measured formation enthalpies by 0.07 eV per atom and volumes by 1% on average. Its competing phases and elements may have used one too. Put on one zero, their energies agreed within 0.13 meV per atom in nine of ten, but about one magnetic run in fifty ended in another state."}, "notes": ["A learned potential took the relaxation's first steps, and DFT finished it. No distortion of lower symmetry was looked for, except any that an order of spins or orbitals brings, so the crystal may be unstable against one.", "The hull is built from a list of measured and predicted phases of these elements, in the same method. Most of those were relaxed by a learned potential and then loosely by DFT, which in a few left the potential's cell as it was.", "The formation energy is relative to fcc Ca, diamond Ge and F₂ molecules.", "The gap of a halide in r²SCAN is typically 25 to 35% too narrow, by our tests."], "structure": {"cell": {"a": 8.081}, "sites": [["Ca", "4a", 0, 0, 0], ["Ge", "4b", 0.5, 0.5, 0.5], ["F", "24e", 0.2776, 0, 0]], "relaxed_in": "r²SCAN", "before_relaxation": {"source": "a calculated one from the Open Quantum Materials Database", "space_group": "Fm-3m", "cell": {"a": 7.921}, "sites": [["Ca", "4a", 0, 0, 0], ["Ge", "4b", 0.5, 0.5, 0.5], ["F", "24e", 0.273, 0, 0]]}}, "values": {"formation_energy_eV_per_atom": -3.294, "energy_above_hull_meV_per_atom": 7, "cohesive_energy_eV_per_atom": 4.7, "band_gap_eV": 7.37, "gap_is_direct": true, "least_direct_gap_eV": 7.37, "density_g_per_cm3": 2.85, "volume_Å3_per_atom": 16.49, "magnetic_order": "none", "dimensions_of_bonding": 3, "is_polar": false, "nearest_neighbours_Å": {"Ge–F": 1.8, "Ca–F": 2.24}, "neighbours": {"Ca": "6 F at 2.24 Å [CaF₆ octahedron]", "Ge": "6 F at 1.80 Å [GeF₆ octahedron]", "F": "1 Ge at 1.80 Å and 1 Ca at 2.24 Å"}, "lowest_mixture_of_other_formulas": [{"formula": "CaGe2F10", "space_group": "Pban", "share_of_atoms": 0.812, "formation_energy_eV_per_atom": -3.036, "structure_is_by_analogy": true}, {"formula": "CaF2", "space_group": "Fm-3m", "share_of_atoms": 0.188, "formation_energy_eV_per_atom": -4.245, "structure_is_from": "the Materials Project"}], "energy_above_that_mixture_meV_per_atom": -32}, "notes_on_the_results": {"notes": ["Through its 6 F, Ca shares corners with 6 Ge. Through its 6 F, Ge shares corners with 6 Ca.", "The crystal lies 7 meV per atom above another structure of this formula, one built by analogy with a form of CaSnF₆, in space group R-3. That structure has a formation energy of −3.301 eV per atom and 14.3 Å³ per atom, and is listed with 8 atoms in its primitive cell. On its own mesh of k-points, that structure's gap is 7.5 eV in r²SCAN.", "The relaxed crystal is itself among the listed phases, one built by analogy with a form of CaSnF₆.", "No moments survive from a start with parallel spins.", "The band gap is direct, at Γ."]}, "run_times": {"relaxation_and_ground_state": ["The learned potential PET-MAD, first guess at the structure, which DFT may not use (8 atoms): 15 s on 4 vCPUs (Intel Xeon).", "r²SCAN single point, 2 runs (8 atoms): 6 s (4×4×4 k-mesh, spin-polarised) and 7 s (7×7×7 k-mesh) on 4 vCPUs (AMD EPYC).", "r²SCAN relaxation (8 atoms, 4×4×4 k-mesh, 6 steps): 10 s on 4 vCPUs (AMD EPYC).", "r²SCAN single point with band energies, 2 runs (8 atoms, 4×4×4 k-mesh): 5 s (bands at 2 k-points) and 7 s (bands at 32 k-points) on 4 vCPUs (AMD EPYC).", "Together these used 3.3 vCPU-minutes."]}}